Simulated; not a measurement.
{"formula": "Sc4Ir5Zn", "space_group": "P4/mmm", "property": "orbital make-up of the electronic states", "method": {"name": "r²SCAN, with Löwdin's projections of the states", "program": "our DFT code", "known_error": "In our tests on 61 crystals, our DFT code and VASP agreed within 0.05 eV on a centre and 1 point on a share nine times in ten, but another choice of orbitals often changes a share by 10 to 60% of itself, and typically moves a centre by 0.1 eV, or by 0.3 for an early metal's d and 0.7 for a metal's p."}, "notes": ["Our DFT code projects the states on free atoms' orbitals, made orthogonal by Löwdin's method, and our own script averages over energy, so counts and shares are approximate.", "A shell's centre is the mean energy of the middle 80% of its filled states, over all its element's atoms, and its marks are the means around their 10% and 90% points. Its count includes its share of the bonds, so a formally empty shell has one too.", "In our tests against measurement (in arXiv:1505.05245 and arXiv:2007.11150), r²SCAN put the d states of Zn and Cd 1.6 to 3.2 eV too high.", "Energies are from the Fermi level, and states are counted down to −12 eV, or −17 for Sc 3d and Zn 3d. A shell may have gaps between its marks, so its centre is a mean and needn't be a level. Weight in a distant band can pull a mark far out, and the centre too.", "Densities of states are of both spins, and are converged to about 5%, except beside narrow peaks and in dips. Those at the Fermi level are averaged over about 0.1 eV, so beside a steep edge they take in its tail.", "The rest of the states lies in shells that aren't named, such as most elements' outer s, or in no orbital, as between the atoms. Most metals' empty p shells aren't projected on, so their neighbours' counts and shares take in part of that weight.", "The d shell of Sc is wide enough to take in part of the neighbours' states, so its weight in the filled states and at the Fermi level can be too high.", "These states are calculated without spin–orbit coupling, which would split Ir 5d."], "values": {"filled_shells": {"Sc 3d": {"electrons_per_atom": 1.9, "centre_eV": -2.72, "lower_mark_eV": -4.6, "upper_mark_eV": -0.7}, "Ir 5d": {"electrons_per_atom": 8.1, "centre_eV": -2.76, "lower_mark_eV": -4.4, "upper_mark_eV": -1.3}, "Zn 3d": {"electrons_per_atom": 10.0, "centre_eV": -7.1, "lower_mark_eV": -7.4, "upper_mark_eV": -6.1}}, "states_at_the_fermi_level_per_eV_per_atom": 0.22, "mean_states_per_eV_per_atom_in_ranges_from_the_fermi_level": {"−1.5 to 0 eV": 0.63, "−0.3 to 0 eV": 0.29, "0 to 0.3 eV": 0.18, "0 to 1.5 eV": 0.41}, "shares_at_the_fermi_level_percent": {"Ir 5d": 37, "Sc 3d": 28, "the rest": 34}, "states_at_the_fermi_level_per_eV_per_atom_of_its_element": {"Sc 3d": 0.16, "Ir 5d": 0.17, "Zn 3d": 0.009}}, "structure": {"cell": {"a": 3.187, "c": 15.672}, "sites": [["Sc", "2g", 0, 0, 0.1037], ["Sc", "2g", 0, 0, 0.3109], ["Ir", "1c", 0.5, 0.5, 0], ["Ir", "2h", 0.5, 0.5, 0.2054], ["Ir", "2h", 0.5, 0.5, 0.4099], ["Zn", "1b", 0, 0, 0.5]], "relaxed_in": "r²SCAN", "starting_structure": "a calculated one from the Alexandria database"}, "ground_state": {"method": "r²SCAN", "program": "our DFT code", "energy_above_hull_meV_per_atom": 0, "magnetic_order": "none"}, "notes_on_the_results": {"notes": ["Within 1.5 eV of the Fermi level the density of states, per eV and atom and averaged over about 0.1 eV, is highest (1.21) at −1.35 eV. Within 1.5 eV of the Fermi level it is lowest (0.14) at +0.60 eV."]}, "run_times": {"this_property": ["Our DFT code, r²SCAN single point with density of states (10 atoms, 363 k-points, 2,205-point k-mesh for the density of states): 18 s on 16 vCPUs (AMD EPYC)."]}}